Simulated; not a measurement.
{"material": "amorphous SiO₂/largely crystalline HfO₂ with an oxide layer of 75% Po and 25% Ta", "family": "dipole layers between amorphous silica and largely crystalline hafnia", "design": {"dopant": "Po", "codopant": "Ta", "share": 25}, "added_cations_1e14_per_cm2": {"Po": 5.44, "Ta": 1.81}, "method": "Learned potentials made this structure. NEP89 quenched the two films, and PET-MAD relaxed them, and then, with every mass set to 25 u, melted the middle of the stack at 5000 K, held it at 3200 K for 4.5 ps, cooled it to 1400 K in 9 ps and then to 100 K, and relaxed it. r²SCAN at 500 eV (PAW, Γ point, dipole correction) then relaxed it for up to 12 steps, towards 0.12 eV/Å. Atoms tagged 0 stayed where the potentials put them, and those tagged 2 moved as one body. The undoped stacks' and crystalline oxides' values were calculated beforehand in the DFT code, with the same PAW files. A threshold shift is the vacuum step of a blank, which is the same stack with a layer of HfO₂, less this stack's.", "check_against_measurements": "This method missed its check: for six elements, differences between mean shifts were 0.32 V off, where 0.25 was allowed and predicting no change gives 0.44. That supports a large change's direction, and not its size. The other quantities are unchecked. No measured shift was compared for Po.", "limits": "There is no silicon channel, gate metal or fixed charge, and the layer was put at the interface by hand. The potentials have no explicit long-range electrostatics. PET-MAD's energies favour large dipoles more than r²SCAN's do, so it probably exaggerates differences between layers. The slab's free faces can set its gap. The melt's height is fixed by an assumed volume for each oxide, which the added thickness mostly repeats.", "note": "This is one small glass. Its step scatters from glass to glass by 0.6 to 1.2 V, depending on the layer, so only the mean of many is a prediction. A state's shares are as the DFT code divides it among the atoms, and another division would give other shares.", "zero_of_the_shifts": "The blank only adds HfO₂ to HfO₂, which should shift nothing, yet its vacuum step lies 0.26 ± 0.05 V from that of the stack with no layer, for an unknown cause. So the zero of these shifts is unsure by about that much, and those from the blank were mostly more negative than the measured ones.", "threshold_shift_of_all_cells_V": {"mean": -0.857, "standard_error": 0.063, "cells": 126, "mean_from_the_stack_with_no_layer": -0.587}, "r2SCAN": {"vacuum_step_hafnia_less_silica_eV": -0.768, "slab_gap_eV": 3.232, "highest_filled_state_shares": {"O": 0.94, "Si": 0.0, "Hf": 0.05, "Po": 0.0, "Ta": 0.0}, "lowest_empty_state_shares": {"O": 0.46, "Si": 0.01, "Hf": 0.1, "Po": 0.39, "Ta": 0.03}, "threshold_shift_V": -0.499, "largest_force_left_eV_per_angstrom": 0.399, "dopants": {"Po": {"effective_coordination_number": 3.57, "oxygen_bond_angstrom": 2.067, "share_of_its_oxygens_on_Si": 0.41, "share_of_its_oxygens_on_Hf": 0.59}, "Ta": {"effective_coordination_number": 4.36, "oxygen_bond_angstrom": 1.916, "share_of_its_oxygens_on_Si": 0.0, "share_of_its_oxygens_on_Hf": 1.0}}, "Si_O_Si_bridges": 43, "oxygens_on_one_Si": 11, "O_O_bonds": 0}, "structure_from_the_learned_potentials": {"cell_angstrom": [10.5, 10.5, 30.0], "elements": "O O Si O O O O O O Si Si O Si Si Si O O O Si O O O Si O O O Si Si O O Si O O O Si O Si O O Si O O O O O Si O Si O Si Si O O Si Si Si O O O O O Si O O O O Si Si O O O O Hf O O Hf Hf O O Hf O O O Hf O O O O O O O O O Hf O O O Hf Hf O O Hf O Hf O O Hf O Hf O Hf O O O Hf O Hf Hf O O O O O Hf Hf O Hf Hf Hf Hf O O O O O O Hf O O O O Hf O O O Po Po O Po Po Po O O O O O O O O O Ta O O O O Ta O Po O", "tags": "0111101110000010111110111110000101101110001000100110001101101110110101012112212111112221121122221122211112222121211112222211211211111122112222221111111111111111111111111", "positions_angstrom": [[4.499, 5.243, 8.3], [1.794, 2.393, 10.034], [6.255, 3.17, 11.802], [6.205, 4.23, 13.084], [1.123, 10.397, 16.234], [5.368, 9.921, 8.13], [8.146, 5.691, 18.136], [8.895, 0.711, 10.125], [10.248, 6.726, 10.56], [0.792, 3.009, 8.951], [7.914, 2.068, 6.676], [8.447, 5.785, 8.81], [2.76, 0.124, 5.936], [0.438, 2.083, 6.166], [8.821, 6.988, 9.842], [2.792, 8.955, 5.523], [1.331, 5.631, 12.224], [8.882, 8.545, 9.288], [0.606, 7.067, 11.901], [7.679, 6.951, 10.993], [0.65, 9.838, 9.801], [0.823, 3.657, 5.781], [6.184, 7.558, 11.22], [5.963, 0.931, 10.166], [6.112, 9.109, 10.862], [7.839, 2.864, 11.45], [1.447, 1.945, 11.557], [3.788, 9.513, 8.324], [1.086, 4.467, 8.232], [6.609, 2.054, 5.671], [2.963, 7.455, 6.353], [5.122, 6.607, 10.449], [4.731, 3.863, 6.046], [7.256, 0.065, 12.645], [4.631, 5.142, 9.913], [4.02, 1.155, 5.518], [2.586, 4.659, 11.943], [1.746, 8.228, 11.608], [6.767, 10.471, 15.896], [8.201, 5.135, 7.353], [9.337, 1.757, 5.923], [6.716, 5.608, 6.784], [10.356, 2.02, 11.9], [8.079, 3.522, 7.38], [2.84, 0.066, 7.555], [6.01, 0.874, 8.546], [5.598, 3.965, 10.517], [5.057, 2.26, 6.204], [9.622, 5.495, 6.582], [9.145, 2.178, 10.789], [5.83, 0.115, 11.71], [3.342, 8.028, 7.83], [1.396, 0.926, 5.476], [5.08, 5.308, 6.771], [1.949, 9.632, 10.766], [8.064, 7.024, 17.103], [7.493, 1.018, 7.867], [1.999, 0.44, 11.783], [3.513, 6.063, 17.857], [1.676, 6.366, 6.37], [3.109, 4.842, 10.427], [4.921, 4.772, 13.99], [9.826, 3.146, 9.674], [4.261, 6.503, 5.973], [3.306, 9.59, 9.896], [10.237, 7.333, 13.255], [0.707, 5.04, 6.72], [9.567, 9.743, 10.176], [0.707, 1.94, 7.748], [2.23, 3.11, 12.397], [5.08, 1.998, 7.817], [4.642, 9.969, 12.766], [9.322, 4.742, 22.985], [7.603, 3.532, 19.5], [0.579, 5.734, 18.931], [4.07, 2.155, 24.091], [7.57, 2.156, 24.093], [5.052, 7.368, 19.439], [5.82, 6.104, 24.466], [5.648, 0.732, 17.55], [5.621, 9.317, 18.138], [2.424, 10.123, 20.907], [8.903, 7.287, 20.399], [1.688, 5.462, 17.306], [0.566, 8.878, 22.709], [9.323, 3.3, 24.515], [4.07, 8.878, 22.706], [4.428, 3.54, 14.926], [8.932, 7.023, 15.694], [4.074, 6.156, 22.507], [7.364, 0.784, 19.063], [4.058, 1.138, 16.427], [7.565, 8.876, 22.708], [9.315, 9.99, 22.992], [7.568, 6.158, 22.507], [9.316, 0.856, 24.465], [9.266, 2.022, 16.198], [0.76, 6.971, 20.481], [5.818, 9.994, 22.995], [7.575, 3.628, 22.699], [2.319, 3.297, 24.509], [0.608, 0.443, 20.391], [5.746, 9.738, 20.946], [0.71, 1.94, 16.884], [0.555, 8.812, 19.446], [0.571, 6.158, 22.506], [5.823, 4.744, 22.984], [5.819, 0.859, 24.472], [0.567, 7.401, 24.095], [9.209, 10.434, 14.46], [4.069, 7.402, 24.095], [1.753, 3.524, 17.915], [9.314, 8.546, 24.52], [1.85, 2.207, 20.489], [0.59, 3.658, 19.861], [0.589, 4.959, 15.661], [7.783, 5.522, 20.237], [0.569, 2.154, 24.089], [2.318, 6.102, 24.462], [4.073, 3.626, 22.697], [2.319, 0.855, 24.462], [0.566, 0.907, 22.506], [2.68, 7.486, 20.436], [8.189, 3.584, 17.456], [7.565, 7.402, 24.096], [9.521, 4.795, 20.894], [3.963, 2.174, 20.538], [2.318, 9.989, 22.99], [4.735, 7.653, 17.269], [3.993, 5.765, 20.158], [2.052, 4.999, 20.867], [1.157, 7.47, 16.871], [4.094, 3.842, 19.611], [1.797, 2.383, 15.242], [4.076, 0.907, 22.508], [2.318, 8.545, 24.518], [4.094, 9.206, 19.939], [9.145, 10.157, 20.827], [7.566, 0.908, 22.509], [0.571, 3.627, 22.695], [5.816, 8.549, 24.524], [2.322, 4.741, 22.984], [9.319, 6.104, 24.464], [5.821, 3.302, 24.51], [3.795, 5.125, 12.863], [7.739, 1.407, 14.939], [7.76, 8.954, 19.713], [8.616, 8.373, 17.845], [4.197, 7.995, 13.686], [9.522, 5.432, 14.547], [8.431, 8.956, 13.362], [5.897, 5.242, 20.892], [4.895, 6.152, 14.831], [9.939, 3.156, 18.216], [8.133, 4.446, 15.643], [6.705, 2.384, 16.896], [4.303, 8.701, 15.525], [6.51, 7.061, 16.783], [5.512, 1.81, 12.334], [3.092, 9.024, 18.05], [1.277, 9.157, 17.611], [0.766, 0.686, 18.471], [9.605, 9.283, 11.737], [9.679, 2.149, 20.585], [6.042, 7.449, 12.857], [7.69, 1.865, 20.538], [4.306, 0.799, 19.185], [3.551, 1.706, 14.6], [5.944, 2.268, 21.056]]}, "structure_after_r2SCAN": {"cell_angstrom": [10.5, 10.5, 30.0], "elements": "O O Si O O O O O O Si Si O Si Si Si O O O Si O O O Si O O O Si Si O O Si O O O Si O Si O O Si O O O O O Si O Si O Si Si O O Si Si Si O O O O O Si O O O O Si Si O O O O Hf O O Hf Hf O O Hf O O O Hf O O O O O O O O O Hf O O O Hf Hf O O Hf O Hf O O Hf O Hf O Hf O O O Hf O Hf Hf O O O O O Hf Hf O Hf Hf Hf Hf O O O O O O Hf O O O O Hf O O O Po Po O Po Po Po O O O O O O O O O Ta O O O O Ta O Po O", "tags": "0111101110000010111110111110000101101110001000100110001101101110110101012112212111112221121122221122211112222121211112222211211211111122112222221111111111111111111111111", "positions_angstrom": [[4.499, 5.243, 8.3], [1.823, 2.437, 10.03], [6.412, 3.263, 11.812], [6.295, 4.281, 13.117], [2.237, 9.886, 15.943], [5.368, 9.921, 8.13], [9.042, 5.28, 17.911], [8.98, 0.718, 10.163], [10.344, 6.712, 10.427], [0.792, 3.009, 8.951], [7.914, 2.068, 6.676], [8.447, 5.785, 8.81], [2.76, 0.124, 5.936], [0.438, 2.083, 6.166], [8.885, 7.016, 9.783], [2.792, 8.955, 5.523], [1.472, 5.704, 12.134], [8.953, 8.554, 9.162], [0.66, 7.108, 11.783], [7.769, 7.011, 10.965], [0.712, 9.885, 9.751], [0.823, 3.657, 5.781], [6.265, 7.584, 11.175], [6.043, 0.952, 10.155], [6.17, 9.139, 10.856], [7.987, 2.924, 11.515], [1.562, 2.008, 11.58], [3.788, 9.513, 8.324], [1.086, 4.467, 8.232], [6.609, 2.054, 5.671], [2.963, 7.455, 6.353], [5.231, 6.66, 10.35], [4.731, 3.863, 6.046], [7.485, 0.046, 12.56], [4.758, 5.173, 9.896], [4.02, 1.155, 5.518], [2.744, 4.723, 11.99], [1.796, 8.28, 11.567], [7.67, 10.228, 15.444], [8.201, 5.135, 7.353], [9.337, 1.757, 5.923], [6.716, 5.608, 6.784], [10.461, 2.085, 11.935], [8.079, 3.522, 7.38], [2.84, 0.066, 7.555], [6.01, 0.874, 8.546], [5.787, 4.048, 10.509], [5.057, 2.26, 6.204], [9.622, 5.495, 6.582], [9.241, 2.185, 10.822], [6.046, 0.146, 11.687], [3.342, 8.028, 7.83], [1.396, 0.926, 5.476], [5.08, 5.308, 6.771], [1.989, 9.687, 10.745], [9.021, 6.609, 16.89], [7.493, 1.018, 7.867], [2.085, 0.485, 11.758], [4.631, 5.57, 17.668], [1.676, 6.366, 6.37], [3.293, 4.838, 10.489], [5.065, 4.859, 14.057], [9.844, 3.152, 9.675], [4.261, 6.503, 5.973], [3.358, 9.614, 9.896], [10.265, 7.231, 13.125], [0.707, 5.04, 6.72], [9.626, 9.732, 10.101], [0.707, 1.94, 7.748], [2.346, 3.185, 12.393], [5.08, 1.998, 7.817], [4.836, 10.071, 12.806], [10.443, 4.287, 22.696], [8.701, 3.106, 19.295], [1.781, 5.246, 18.538], [5.192, 1.7, 23.802], [8.692, 1.701, 23.804], [6.191, 6.932, 19.095], [6.941, 5.65, 24.177], [6.602, 0.303, 17.244], [6.714, 8.891, 17.799], [3.509, 9.653, 20.609], [9.871, 6.887, 20.088], [2.888, 4.894, 16.896], [1.688, 8.424, 22.42], [10.444, 2.845, 24.226], [5.191, 8.423, 22.417], [4.568, 3.673, 15.059], [10.114, 6.526, 15.694], [5.196, 5.701, 22.218], [8.417, 0.376, 18.773], [4.96, 0.998, 16.305], [8.686, 8.422, 22.419], [10.436, 9.536, 22.703], [8.69, 5.703, 22.218], [10.437, 0.401, 24.176], [10.15, 1.512, 16.063], [1.882, 6.439, 20.152], [6.939, 9.539, 22.706], [8.696, 3.173, 22.41], [3.441, 2.842, 24.22], [1.698, -0.007, 20.113], [6.871, 9.253, 20.65], [1.626, 1.44, 16.656], [1.637, 8.237, 19.123], [1.692, 5.704, 22.217], [6.944, 4.289, 22.695], [6.94, 0.404, 24.183], [1.688, 6.946, 23.806], [9.896, 10.293, 13.976], [5.19, 6.947, 23.806], [2.805, 2.969, 17.524], [10.436, 8.091, 24.231], [2.935, 1.727, 20.134], [1.691, 3.222, 19.563], [1.66, 4.602, 15.269], [8.873, 5.119, 20.024], [1.69, 1.7, 23.8], [3.439, 5.647, 24.173], [5.194, 3.171, 22.408], [3.44, 0.401, 24.173], [1.688, 0.452, 22.217], [3.799, 6.998, 20.162], [9.186, 3.182, 17.282], [8.686, 6.947, 23.807], [10.689, 4.43, 20.58], [5.057, 1.714, 20.281], [3.439, 9.534, 22.701], [5.748, 7.216, 16.933], [5.109, 5.295, 19.806], [3.152, 4.526, 20.556], [2.445, 6.997, 16.475], [5.192, 3.35, 19.317], [2.43, 1.821, 14.859], [5.198, 0.452, 22.219], [3.44, 8.09, 24.229], [5.175, 8.721, 19.68], [10.248, 9.73, 20.54], [8.687, 0.453, 22.22], [1.692, 3.172, 22.406], [6.937, 8.094, 24.235], [3.444, 4.286, 22.695], [10.44, 5.649, 24.175], [6.942, 2.847, 24.221], [3.887, 5.246, 12.984], [8.655, 1.321, 14.739], [8.764, 8.581, 19.457], [9.504, 7.987, 17.588], [4.466, 8.209, 13.808], [10.482, 5.102, 14.357], [8.632, 8.91, 13.344], [6.981, 4.807, 20.608], [5.117, 6.196, 14.967], [10.98, 2.791, 17.926], [9.194, 3.936, 15.387], [7.656, 2.024, 16.663], [5.41, 8.728, 15.417], [7.526, 6.629, 16.317], [5.717, 1.87, 12.302], [4.171, 8.566, 17.836], [2.369, 8.633, 17.326], [1.691, 0.124, 18.17], [9.627, 9.088, 11.578], [10.783, 1.737, 20.299], [6.046, 7.414, 12.793], [8.788, 1.415, 20.273], [5.408, 0.324, 18.945], [4.367, 1.63, 14.524], [7.046, 1.81, 20.804]]}, "run_times": ["melt and quench of 2 cells with the learned potential PET-MAD, 64 runs (169 atoms): 2,143 to 4,948 s each on 4 vCPUs (AMD EPYC, Intel Xeon).", "r²SCAN relaxation, 128 runs (169 atoms): 543 to 2,041 s each on 16 vCPUs (AMD EPYC, Intel Xeon).", "HSE06 single point, 4 runs (169 atoms): 779 to 1,603 s each on 16 vCPUs (AMD EPYC)."]}